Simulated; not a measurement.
{"formula": "Ag3CuIn4Te8", "space_group": "P-4", "property": "piezoelectric response", "method": {"name": "r²SCAN+rVV10, from the Berry phases and stresses of strained cells, the Born charges and the vibrations at Γ, at 0 K, with the response to a field in r²SCAN", "program": "dft", "known_error": "In our tests of r²SCAN on three crystals like wurtzite, d₃₃ was 2 to 20% from the measured one, and a soft crystal's coefficients, or those whose electrons' and atoms' parts largely cancel, can be much further off."}, "notes": ["The coefficients are the independent ones of one domain, in Voigt's notation, with x along a and y in the plane of a and b. e is for a held strain, and d for a free crystal. Both change sign in the inverted crystal.", "The remaining notes are on the crystal's structure and ground state.", "The ground state's two gaps alone don't show whether spin–orbit coupling has inverted the bands.", "r²SCAN+rVV10 puts Cu's and Ag's filled d levels too high, so such a compound's gap is typically 0.6 to 1.1 eV too narrow, and can close.", "With spin–orbit coupling a gap in r²SCAN+rVV10 is usually too narrow, unless the bands are inverted, so it needn't be nearer the real one than the gap without."], "caution": "Some of these results are doubtful; see the notes after them.", "structure": {"cell": {"a": 6.39, "c": 12.734}, "sites": [["Ag", "1a", 0, 0, 0], ["Ag", "2g", 0, 0.5, 0.2578], ["Cu", "1d", 0.5, 0.5, 0.5], ["In", "1b", 0, 0, 0.5], ["In", "1c", 0.5, 0.5, 0], ["In", "2g", 0, 0.5, 0.7464], ["Te", "4h", 0.2424, 0.2506, 0.1276], ["Te", "4h", 0.2641, 0.7336, 0.3834]], "relaxed_in": "r²SCAN+rVV10", "starting_structure": "a calculated one from the Materials Project"}, "values": {"largest_longitudinal_e_C_per_m2": 0.08, "largest_longitudinal_d_pC_per_N": 2.0, "largest_shear_d_pC_per_N": 3.9, "size_of_hydrostatic_d_pC_per_N": 0.0, "largest_longitudinal_g_mV_m_per_N": 17.9, "largest_thickness_coupling_k2_percent": 0.1, "largest_shear_thickness_coupling_k2_percent": 0.3, "largest_clamped_film_e31f_C_per_m2": 0.09, "largest_harvesting_figure_GPa": 0.07, "e_C_per_m2": {"e14": 0.08, "e15": -0.01, "e31": 0.0, "e36": 0.06}, "d_pC_per_N": {"d14": 3.9, "d15": -0.4, "d31": 0.1, "d36": 2.7}, "elastic_constants_GPa": {"C11": 58.6, "C12": 40.0, "C13": 40.6, "C33": 59.3, "C44": 20.8, "C66": 21.4, "C16": 0.1}}, "ground_state": {"method": "r²SCAN+rVV10", "program": "dft", "energy_above_hull_meV_per_atom": 5, "magnetic_order": "none"}, "notes_on_the_results": {"notes": ["The longitudinal e is largest in size along (x, y, z) = (0.56, 0.60, 0.58), at +0.08 C/m². Of that, −0.66 comes from the electrons with the atoms held, and +0.74 from the atoms' shifts.", "A plate's most nearly longitudinal thickness vibration has a coupling k² of up to 0.1%, with the plate's normal along (x, y, z) = (0.56, 0.60, 0.57). Along it, the static permittivity with the cell held is 12.8, and the stiffness against stretching is 75 GPa. A shear thickness vibration's k² is up to 0.3%, with the normal along (x, y, z) = (0.67, 0.74, 0.00). Its motion is along (x, y, z) = (0.00, 0.00, 1.00), with an e of 0.08 C/m² in size and a stiffness at zero field of 20.8 GPa. The static permittivity along that normal is 12.6.", "In a film that its substrate holds in the plane, the transverse coefficient e₃₁,f, which is the charge on its faces for a stretch in the plane, is up to 0.09 C/m² in size, with the film's normal along (x, y, z) = (0.58, 0.58, 0.58). With that normal, e₃₁,f is −0.09 C/m² for a stretch along (x, y, z) = (−0.16, −0.61, 0.77), against −0.07 for one across that. Of the −0.09, +0.61 comes from the electrons with the atoms held, and −0.70 from the atoms' shifts. The harvesting figure e₃₁,f²/ε is up to 0.07 GPa, with the normal along (x, y, z) = (0.58, 0.58, 0.58), where the film's relative permittivity is 12.8.", "In size, the largest longitudinal d is 2.0 pC/N, along (x, y, z) = (0.58, 0.58, 0.58). The largest voltage coefficient g of a plate with electrodes on its faces, which is d over the free crystal's permittivity, both along its normal, is 17.9 mV m/N, along (x, y, z) = (0.58, 0.58, 0.57). The largest shear coefficient of any cut is 3.9 pC/N in size, with the field along (x, y, z) = (0.67, 0.74, 0.00), and the shear in a plane that contains the field. The crystal isn't polar, so an equal pressure on all sides gives no polarisation.", "No total e here reaches 0.1 C/m², and two programs' values can differ by 0.02 C/m², so e and the figures that follow from it are rough.", "Spin–orbit coupling may invert the bands, and these values, which leave it out, could then be far off."]}, "run_times": {"this_property": ["r²SCAN+rVV10 finite-difference Γ-point phonons with their ground state (16 atoms, 64 k-points): 5.4 min on 16 vCPUs (AMD EPYC).", "r²SCAN DFPT permittivity and Born charges with their ground state (16 atoms, 64 k-points, further k-points of its own for the field's response): 5.9 min on 16 vCPUs (AMD EPYC).", "r²SCAN+rVV10 single point with Berry-phase polarisation, 5 runs (16 atoms, 196 k-points): 30 to 68 s each on 16 vCPUs (AMD EPYC), summing to 4.6 min.", "Together these used 4.2 vCPU-hours."]}}